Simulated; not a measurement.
{"material": "Cr(110) on Ti-ended Ti₂SC(0001) (211 MAX structure)", "family": "metal films on conducting carbides and nitrides", "design": {"metal": "Cr(110)", "substrate": "Ti2SC(0001):Ti"}, "interface": "Cr(110) on Ti-ended Ti₂SC(0001) (211 MAX structure)", "metal_structure": "bcc", "model": "A clean film on a clean face, at 0 K. It is strained to a common cell with at least six of its atoms to a layer, and never to a smaller one or a multiple of that, even where the two lattices match, so it usually meets the face at many different sites. The work of adhesion is the work to part them, or twice the metal's surface energy if that is less. The contact angle follows from it by the Young–Dupré equation.", "method": "r²SCAN+rVV10 with PAW at 450 eV, in our DFT code. The learned potential PET-MAD searched for the face's reconstruction and the film's placing, and DFT relaxed the lowest that it found, with the ceramic's lower half held and the film's outer layers rigid. There is no dipole correction. Each material's crystal and surface energy, and an insulator's band edges, were calculated once beforehand, and aren't among this design's timed runs.", "check_against_measurements": {"summary": "The work of adhesion was compared with published wetting, mostly read at second hand (Samsonov 1980, Xiao 1996, Nicholas 1998, Frage 2002, and others). Nearly all is of liquid drops, whose works were divided by 0.78, the median ratio of the liquids' measured tensions to the calculated surface energies. Only six pairs on these crystals were scored, too few for a verdict. Changes between Ag, Cu, Co and Ni on TiN were 0.89 J/m² off, against 1.68 for predicting none. The one change of substrate was 2.7 J/m² off, against a single doubtful angle for Co on ZrN, so the least change is supported only for a change of metal. On TiN and TiC, Ag, Cu, Co and Sn came out 0.5 to 1.2 J/m² too high. Pairs that reacted in the laboratory or were disputed were left out, though some are allowed here, such as Co on TiC. The angle was not scored, and the height is unchecked. Those six are all on the rock salt structure. Two that were found later, Cu on Mo₂C and Ag on Ti₂SnC, were missed by 0.1 and 0.2 J/m². The second was calculated to wet fully, so its value is just twice silver's surface energy. The other structures are unchecked, as are films of Sb, Bi and compounds.", "properties": {"work of adhesion": {"bar": "missed, with an error in a change of 1.30 J/m² where at most 0.45 was allowed, on 4 independent changes where 8 were needed", "least_change_taken_as_resolved": "1.5 J/m²"}}}, "warnings": ["This face's ending names its highest atoms, or an ionic crystal's highest cation, which needn't make up its whole outer plane.", "This method makes chromium far too magnetic, with 2.4 to 2.8 μB inside test films and a lattice constant of 2.945 Å in our DFT code, and 2.7 μB and 2.950 Å for the crystal in VASP, against a measured 0.62 μB and 2.884 Å (as quoted by Harris-Lee et al. 2021, arXiv:2103.02532). Held nonmagnetic, in cells of other strains, its surface energy was a quarter higher, and its work to part about 0.1 J/m² higher on three oxides and 1.0 higher on one nitride. So its values needn't be real chromium's.", "The pair was screened for reactions by a potential with no spin, which can miss this metal's."], "work_of_adhesion_J_per_m2": 4.55, "work_to_part_J_per_m2": 4.55, "work_to_part_before_sides_relax_J_per_m2": 4.62, "work_to_part_by_PET_MAD_J_per_m2": 4.76, "given_back_as_sides_relax_J_per_m2": {"film": 0.03, "ceramic": 0.05}, "contact_angle_degrees": 63, "metal_surface_energy_J_per_m2": 3.13, "ceramic_surface_energy_mean_of_both_faces_J_per_m2": 2.76, "first_layer_above_highest_ceramic_atom_angstrom": 2.42, "first_layer_to_nearest_ceramic_atom": {"Cr–S": {"least_angstrom": 6.41, "mean_angstrom": 6.44, "film_atoms": 12, "film_atoms_near_the_least": 12, "near_means_within_angstrom": 0.35}, "Cr–Ti": {"least_angstrom": 2.58, "mean_angstrom": 2.71, "film_atoms": 12, "film_atoms_near_the_least": 12, "near_means_within_angstrom": 0.35}, "Cr–C": {"least_angstrom": 3.47, "mean_angstrom": 3.71, "film_atoms": 12, "film_atoms_near_the_least": 8, "near_means_within_angstrom": 0.35}}, "in_the_top_angstrom_of_a_cell_of_the_bare_face": "1 Ti", "area_angstrom2": 70.7, "film_principal_strains": [0.0229, -0.0604], "angle_as_laid_between_film_shortest_in_plane_bond_and_face_shortest_repeat_degrees": 27.0, "k_mesh": [5, 2, 1], "crystals": ["Ti₂SC is indexed in P63/mmc, with a = 3.195 Å, c = 11.201 Å, as DFT relaxed it. It started from the Crystallography Open Database's entry 9008971, which PET-MAD relaxed first."], "structure_relaxed_by_PET_MAD": {"cell_angstrom": [[-4.793, 2.767, 0.0], [-6.391, -11.069, 0.0], [0.0, 0.0, 28.839]], "elements": ["S", "S", "S", "S", "S", "S", "S", "S", "Ti", "Ti", "Ti", "Ti", "Ti", "Ti", "Ti", "Ti", "C", "C", "C", "C", "C", "C", "C", "C", "Ti", "Ti", "Ti", "Ti", "Ti", "Ti", "Ti", "Ti", "S", "S", "S", "S", "S", "S", "S", "S", "Ti", "Ti", "Ti", "Ti", "Ti", "Ti", "Ti", "Ti", "C", "C", "C", "C", "C", "C", "C", "C", "Ti", "Ti", "Ti", "Ti", "Ti", "Ti", "Ti", "Ti", "Cr", "Cr", "Cr", "Cr", "Cr", "Cr", "Cr", "Cr", "Cr", "Cr", "Cr", "Cr", "Cr", "Cr", "Cr", "Cr", "Cr", "Cr", "Cr", "Cr", "Cr", "Cr", "Cr", "Cr", "Cr", "Cr", "Cr", "Cr", "Cr", "Cr", "Cr", "Cr", "Cr", "Cr", "Cr", "Cr", "Cr", "Cr", "Cr", "Cr", "Cr", "Cr", "Cr", "Cr", "Cr", "Cr", "Cr", "Cr"], "positions_angstrom": [[-6.391, -7.38, 5.5], [-9.587, -7.38, 5.5], [-4.794, -4.612, 5.5], [-7.989, -4.612, 5.5], [-3.196, -1.845, 5.5], [-6.391, -1.845, 5.5], [-1.598, 0.922, 5.5], [-4.794, 0.922, 5.5], [-7.99, -6.457, 7.004], [-6.392, -9.224, 7.004], [-6.392, -3.69, 7.004], [-4.794, -6.457, 7.004], [-4.794, -0.922, 7.004], [-3.196, -3.69, 7.004], [-3.196, 1.845, 7.004], [-1.599, -0.922, 7.004], [-4.794, -8.302, 8.258], [-7.989, -8.302, 8.258], [-3.196, -5.534, 8.258], [-6.391, -5.534, 8.258], [-1.598, -2.767, 8.258], [-4.794, -2.767, 8.258], [-0.0, 0.0, 8.258], [-3.196, 0.0, 8.258], [-6.391, -7.38, 9.351], [-9.586, -7.38, 9.351], [-4.793, -4.612, 9.351], [-7.989, -4.612, 9.351], [-3.195, -1.845, 9.351], [-6.391, -1.845, 9.351], [-1.598, 0.922, 9.351], [-4.793, 0.922, 9.351], [-7.99, -6.459, 11.055], [-6.393, -9.225, 11.056], [-6.392, -3.692, 11.057], [-4.795, -6.459, 11.056], [-4.792, -0.925, 11.059], [-3.194, -3.691, 11.058], [-3.197, 1.843, 11.057], [-1.598, -0.927, 11.058], [-6.392, -7.382, 12.76], [-9.591, -7.369, 12.766], [-4.784, -4.612, 12.762], [-8.003, -4.616, 12.768], [-3.203, -1.841, 12.779], [-6.385, -1.855, 12.762], [-1.601, 0.911, 12.762], [-4.788, 0.917, 12.763], [-9.578, -5.544, 13.895], [-8.012, -8.311, 13.87], [-8.001, -2.787, 13.881], [-6.398, -5.519, 13.87], [-6.396, -0.005, 13.875], [-4.778, -2.768, 13.894], [-4.791, 2.786, 13.878], [-3.187, -0.015, 13.897], [-7.924, -6.498, 15.039], [-6.425, -9.167, 15.031], [-6.377, -3.675, 15.018], [-4.867, -6.46, 15.038], [-4.844, -0.888, 15.054], [-3.154, -3.735, 15.037], [-3.225, 1.827, 15.016], [-1.534, -0.952, 15.04], [-8.453, -8.675, 17.341], [-6.38, -5.065, 17.336], [-10.579, -12.45, 17.417], [-10.89, -7.418, 17.363], [-8.68, -3.605, 17.377], [-13.016, -11.011, 17.323], [-10.879, -9.876, 17.322], [-8.785, -6.098, 17.374], [-6.551, -2.371, 17.337], [-8.462, -11.126, 17.364], [-6.317, -7.494, 17.294], [-4.254, -3.86, 17.362], [-9.59, -10.525, 19.299], [-7.466, -6.847, 19.297], [-5.35, -3.179, 19.302], [-12.005, -9.173, 19.298], [-9.866, -5.468, 19.286], [-7.724, -1.756, 19.302], [-9.758, -8.013, 19.294], [-7.609, -4.289, 19.298], [-11.876, -11.681, 19.309], [-7.34, -9.359, 19.296], [-5.23, -5.705, 19.299], [-9.483, -13.068, 19.3], [-8.542, -8.693, 21.257], [-6.412, -5.003, 21.257], [-10.672, -12.383, 21.257], [-10.939, -7.309, 21.257], [-8.808, -3.619, 21.257], [-13.069, -10.999, 21.257], [-10.806, -9.846, 21.257], [-8.675, -6.156, 21.257], [-6.545, -2.466, 21.257], [-8.409, -11.23, 21.257], [-6.279, -7.54, 21.257], [-4.148, -3.85, 21.257], [-9.607, -10.538, 23.339], [-7.477, -6.848, 23.339], [-5.346, -3.158, 23.339], [-12.004, -9.154, 23.339], [-9.873, -5.464, 23.339], [-7.743, -1.774, 23.339], [-9.74, -8.001, 23.34], [-7.61, -4.311, 23.34], [-11.871, -11.691, 23.34], [-7.344, -9.385, 23.34], [-5.213, -5.695, 23.34], [-9.474, -13.074, 23.34]]}, "structure_relaxed_by_DFT": {"cell_angstrom": [[-4.793, 2.767, 0.0], [-6.391, -11.069, 0.0], [0.0, 0.0, 28.839]], "elements": ["S", "S", "S", "S", "S", "S", "S", "S", "Ti", "Ti", "Ti", "Ti", "Ti", "Ti", "Ti", "Ti", "C", "C", "C", "C", "C", "C", "C", "C", "Ti", "Ti", "Ti", "Ti", "Ti", "Ti", "Ti", "Ti", "S", "S", "S", "S", "S", "S", "S", "S", "Ti", "Ti", "Ti", "Ti", "Ti", "Ti", "Ti", "Ti", "C", "C", "C", "C", "C", "C", "C", "C", "Ti", "Ti", "Ti", "Ti", "Ti", "Ti", "Ti", "Ti", "Cr", "Cr", "Cr", "Cr", "Cr", "Cr", "Cr", "Cr", "Cr", "Cr", "Cr", "Cr", "Cr", "Cr", "Cr", "Cr", "Cr", "Cr", "Cr", "Cr", "Cr", "Cr", "Cr", "Cr", "Cr", "Cr", "Cr", "Cr", "Cr", "Cr", "Cr", "Cr", "Cr", "Cr", "Cr", "Cr", "Cr", "Cr", "Cr", "Cr", "Cr", "Cr", "Cr", "Cr", "Cr", "Cr", "Cr", "Cr"], "positions_angstrom": [[-6.391, -7.38, 5.5], [-9.587, -7.38, 5.5], [-4.794, -4.612, 5.5], [-7.989, -4.612, 5.5], [-3.196, -1.845, 5.5], [-6.391, -1.845, 5.5], [-1.598, 0.922, 5.5], [-4.794, 0.922, 5.5], [-7.99, -6.457, 7.004], [-6.392, -9.224, 7.004], [-6.392, -3.69, 7.004], [-4.794, -6.457, 7.004], [-4.794, -0.922, 7.004], [-3.196, -3.69, 7.004], [-3.196, 1.845, 7.004], [-1.599, -0.922, 7.004], [-4.794, -8.302, 8.258], [-7.989, -8.302, 8.258], [-3.196, -5.534, 8.258], [-6.391, -5.534, 8.258], [-1.598, -2.767, 8.258], [-4.794, -2.767, 8.258], [-0.0, 0.0, 8.258], [-3.196, 0.0, 8.258], [-6.391, -7.38, 9.351], [-9.586, -7.38, 9.351], [-4.793, -4.612, 9.351], [-7.989, -4.612, 9.351], [-3.195, -1.845, 9.351], [-6.391, -1.845, 9.351], [-1.598, 0.922, 9.351], [-4.793, 0.922, 9.351], [-7.987, -6.457, 11.049], [-6.392, -9.222, 11.049], [-6.392, -3.69, 11.047], [-4.795, -6.458, 11.05], [-4.794, -0.922, 11.053], [-3.194, -3.688, 11.049], [-3.197, 1.845, 11.047], [-1.598, -0.925, 11.049], [-6.391, -7.379, 12.734], [-9.585, -7.373, 12.736], [-4.791, -4.612, 12.733], [-7.994, -4.616, 12.74], [-3.199, -1.841, 12.746], [-6.388, -1.844, 12.735], [-1.598, 0.919, 12.732], [-4.793, 0.92, 12.735], [-9.575, -5.541, 13.874], [-8.004, -8.312, 13.859], [-7.998, -2.782, 13.855], [-6.392, -5.518, 13.863], [-6.401, 0.003, 13.871], [-4.785, -2.765, 13.863], [-4.786, 2.786, 13.854], [-3.189, -0.006, 13.867], [-7.951, -6.482, 14.958], [-6.404, -9.202, 14.952], [-6.381, -3.677, 14.949], [-4.823, -6.454, 14.955], [-4.821, -0.903, 14.96], [-3.183, -3.717, 14.952], [-3.208, 1.837, 14.948], [-1.562, -0.926, 14.954], [-8.5, -8.656, 17.354], [-6.413, -5.039, 17.344], [-10.623, -12.415, 17.436], [-10.934, -7.364, 17.395], [-8.748, -3.599, 17.412], [-13.048, -10.998, 17.332], [-10.827, -9.874, 17.35], [-8.723, -6.127, 17.411], [-6.524, -2.419, 17.362], [-8.423, -11.184, 17.404], [-6.276, -7.526, 17.332], [-4.184, -3.865, 17.396], [-9.599, -10.532, 19.486], [-7.467, -6.846, 19.471], [-5.342, -3.161, 19.486], [-11.997, -9.158, 19.477], [-9.869, -5.462, 19.487], [-7.73, -1.768, 19.48], [-9.738, -8.002, 19.48], [-7.601, -4.305, 19.483], [-11.868, -11.685, 19.479], [-7.339, -9.376, 19.478], [-5.213, -5.694, 19.478], [-9.466, -13.074, 19.489], [-8.536, -8.69, 21.579], [-6.406, -5.0, 21.579], [-10.667, -12.38, 21.579], [-10.933, -7.306, 21.579], [-8.803, -3.616, 21.579], [-13.063, -10.996, 21.579], [-10.8, -9.843, 21.579], [-8.67, -6.153, 21.579], [-6.539, -2.463, 21.579], [-8.403, -11.227, 21.579], [-6.273, -7.537, 21.579], [-4.143, -3.847, 21.579], [-9.601, -10.535, 23.661], [-7.471, -6.845, 23.661], [-5.341, -3.155, 23.661], [-11.998, -9.151, 23.661], [-9.868, -5.461, 23.661], [-7.737, -1.772, 23.661], [-9.735, -7.998, 23.661], [-7.604, -4.308, 23.661], [-11.865, -11.688, 23.661], [-7.338, -9.382, 23.661], [-5.208, -5.692, 23.661], [-9.468, -13.072, 23.661]]}, "run_times": ["search of a film's placings with PET-MAD (112 atoms): 53 s on 16 vCPUs (AMD EPYC).", "r²SCAN+rVV10 relaxation of a slab in our DFT code (112 atoms): 531 s on 60 vCPUs (Intel Xeon).", "r²SCAN+rVV10 relaxation of a slab in our DFT code, 5 runs (48 to 64 atoms): 66 to 380 s each on 16 vCPUs (AMD EPYC, Intel Xeon)."]}